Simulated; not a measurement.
{"formula": "Sc2Te3", "space_group": "P-31c", "property": "Seebeck coefficient against doping and temperature", "of": {"carriers": "electrons"}, "method": {"name": "Boltzmann equation at a constant relaxation time, on HSE06's bands with spin–orbit coupling, as our own script fitted them to its levels and r²SCAN's", "program": "The DFT code and BoltzTraP2 26.3.1", "known_error": "In our tests on 16 doped crystals with gaps under 1 eV in r²SCAN, it missed 66 measured coefficients by 20 μV/K in the median, and nine in ten by under 70. Our checks add no k-points between the lines that a note describes, so a value can occasionally be off by several times what they show, above all where many bands cross near an edge, as in a supercell."}, "notes": ["The undoped values hang on the gap, and the coefficient above all on the assumption that electrons and holes have the same relaxation time. At 300 K they hold only for a perfect crystal, since a real one's defects can outnumber so few carriers.", "Each mass is that of one parabolic band with as many electrons and the same conductivity or Seebeck coefficient. Those are of the electrons alone, and count the undoped crystal's own among them.", "The values without an axis are for grains of all orientations side by side.", "While one sign of carrier conducts, the coefficient depends on how the relaxation time changes with energy, and not on its length. The second set of values has scattering in proportion to the density of states, which in doped crystals missed measurements by more, nearly always falling short, and sometimes had the wrong sign.", "The highest power factor is sought among the dopings of 10¹⁷ to 10²¹ per cm³ that give the coefficient the carriers' own sign, and leave the Fermi level within 0.5 eV of the gap.", "Doping only moves the Fermi level in the static crystal's bands, which is crude at 10²¹ per cm³. Phonon drag and polarons are left out, and whether the crystal can be so doped or so heated isn't calculated.", "The remaining notes are on the crystal's structure and ground state.", "The ground state's band edges weren't searched for again with spin–orbit coupling, so its gap with that may be too wide. The ground state's two gaps alone don't show whether spin–orbit coupling has inverted the bands.", "With spin–orbit coupling a gap in r²SCAN+rVV10 is usually too narrow, unless the bands are inverted, so it needn't be nearer the real one than the gap without."], "caution": "Some of these results are doubtful; see the notes after them.", "values": {"net_doping_per_cm3": [1e+18, 1e+19, 1e+20, 1e+21], "seebeck_coefficient_microvolt_per_K": {"300 K": [-645, -447, -254, -69], "600 K": [-247, -499, -309, -111], "900 K": [190, -134, -330, -140]}, "seebeck_coefficient_with_scattering_by_density_of_states_microvolt_per_K": {"300 K": [-576, -379, -200, -72], "600 K": [474, -301, -288, -108], "900 K": [314, 336, -190, -134]}, "seebeck_coefficient_by_axis_microvolt_per_K": {"a": {"300 K": [-648, -450, -256, -68], "600 K": [-312, -498, -306, -104], "900 K": [152, -181, -326, -131]}, "c": {"300 K": [-616, -419, -230, -87], "600 K": [null, -505, -334, -164], "900 K": [298, 68, -363, -192]}}, "conductivity_over_relaxation_time_1e18_per_ohm_m_s": {"300 K": [0.029, 0.29, 2.8, 23], "600 K": [0.041, 0.24, 2.3, 20], "900 K": [0.46, 0.39, 2.0, 18]}, "conductivity_over_relaxation_time_by_axis_1e18_per_ohm_m_s": {"a": {"300 K": [0.039, 0.39, 3.8, 32], "600 K": [0.051, 0.32, 3.2, 27], "900 K": [0.51, 0.47, 2.7, 23]}, "c": {"300 K": [0.0093, 0.092, 0.85, 5.8], "600 K": [0.02, 0.074, 0.71, 6.8], "900 K": [0.36, 0.22, 0.75, 7.6]}}, "undoped_seebeck_coefficient_microvolt_per_K": {"300 K": 547, "600 K": 297, "900 K": 216}, "undoped_seebeck_coefficient_with_scattering_by_density_of_states_microvolt_per_K": {"300 K": 898, "600 K": 452, "900 K": 306}, "undoped_seebeck_coefficient_by_axis_microvolt_per_K": {"a": {"300 K": 474, "600 K": 247, "900 K": 184}, "c": {"300 K": null, "600 K": 445, "900 K": 307}}, "undoped_conductivity_over_relaxation_time_1e18_per_ohm_m_s": {"300 K": 8.6e-05, "600 K": 0.05, "900 K": 0.49}, "undoped_conductivity_over_relaxation_time_by_axis_1e18_per_ohm_m_s": {"a": {"300 K": 0.0001, "600 K": 0.056, "900 K": 0.55}, "c": {"300 K": null, "600 K": 0.038, "900 K": 0.39}}, "undoped_carriers_of_each_sign_per_cm3": {"300 K": 570000000000000.0, "600 K": 3.7e+17, "900 K": 4.1e+18}, "fermi_level_above_the_conduction_band_bottom_eV": {"300 K": [-0.12, -0.06, 0.0, 0.1], "600 K": [-0.3, -0.19, -0.07, 0.09], "900 K": [-0.39, -0.32, -0.15, 0.06]}, "conductivity_mass_in_electron_masses": {"300 K": [0.97, 0.97, 1.0, 1.2], "600 K": [1.2, 1.2, 1.2, 1.4], "900 K": [1.4, 1.4, 1.4, 1.6]}, "seebeck_mass_in_electron_masses": {"300 K": [3.2, 3.2, 3.2, 2.4], "600 K": [2.6, 2.6, 2.5, 2.0], "900 K": [2.2, 2.2, 2.1, 1.8]}, "highest_power_factor_over_relaxation_time_1e10_W_per_m_K2_s": {"300 K": 22, "600 K": 32, "900 K": 38}, "doping_at_that_power_factor_per_cm3": {"300 K": 3e+20, "600 K": 4e+20, "900 K": 6e+20}, "seebeck_coefficient_at_that_power_factor_microvolt_per_K": {"300 K": -170, "600 K": -187, "900 K": -186}, "gap_of_these_bands_eV": 0.54}, "structure": {"cell": {"a": 7.139, "c": 13.571}, "sites": [["Sc", "2b", 0, 0, 0], ["Sc", "2c", "1/3", "2/3", 0.25], ["Sc", "4f", "1/3", "2/3", 0.5077], ["Te", "12i", 0.0058, 0.3346, 0.1251]], "relaxed_in": "r²SCAN+rVV10", "starting_structure": "a calculated one from the Open Quantum Materials Database"}, "ground_state": {"method": "r²SCAN+rVV10", "program": "dft", "energy_above_hull_meV_per_atom": 0, "magnetic_order": "none"}, "notes_on_the_results": {"notes": ["The bands are r²SCAN's, corrected by a fit to HSE06's own levels at 34 k-points. Near the edges the fit misses a point that is left out of it by about 5 meV, on average.", "The bands have a gap of 0.54 eV, against a gap of 0.18 eV in r²SCAN with spin–orbit coupling.", "The sums count the calculated bands' states within 1.2 eV of the band edges, with BoltzTraP2's limit on the Fermi function's argument (fd._FD_XMAX) set to 60. For the second set, our script finds the mean squared velocity at each energy in bins of 0.005 meV, on up to eight randomly shifted k-meshes.", "BoltzTraP2 interpolated the bands from 1,162 k-points that symmetry leaves distinct, and misses further points near the edges by about 1 meV. The crystal's lattice planes lie up to 13.6 Å apart, so each k-point near a band edge was put on a line of 16 across the zone, at right angles to those planes. As a check, the sums were repeated with lines of half as many, and with a Fourier series that is smoother from one line to the next, each time with other random shifts. That changes the given tables of Seebeck coefficients and conductivities by 5% or less, with a coefficient's size taken as at least 86 μV/K and at most 500. Any that it changes by over 5%, or doesn't give, is null, as is an axis's coefficient wherever its conductivity is. So is any mass or power factor that rests on one, or itself changes by over 10%, or whose best doping isn't settled.", "The undoped crystal's own electrons and holes change the coefficient by 10 μV/K or more up to 10¹⁸ per cm³ at 600 K and up to 10¹⁹ at 900 K, and the second set's often at heavier doping and lower temperature too. Those values, of which some even have their sign reversed, hang on the gap, and on giving electrons and holes the same relaxation time.", "The remaining notes are on the crystal's structure and ground state.", "In r²SCAN+rVV10, a gap as narrow as this crystal's is often half the real one, or less."]}, "run_times": {"this_property": ["r²SCAN single point, 2 runs (20 atoms): 21 s (32 k-points) and 22 s (75 k-points) on 4 vCPUs (AMD EPYC).", "r²SCAN single point with band energies, 3 runs (20 atoms, 48 k-points): from 12 s (bands at 21 k-points) to 16 s (bands at 36 k-points) on 16 vCPUs (AMD EPYC), summing to 42 s.", "r²SCAN+SOC single point with band energies, 9 runs (20 atoms, 48 k-points): from 21 s (bands at 4 k-points) to 2.1 min (bands at 44 k-points) on 16 vCPUs (Intel Xeon), summing to 12 min.", "Gaussian-process model of a hybrid's correction to the bands, 3 runs: 1 to 2 s each on 4 vCPUs (AMD EPYC), summing to 4 s.", "HSE06+SOC single point with band energies, 5 runs (20 atoms, 12 k-points, bands at 6 k-points, light settings): 7.2 to 18 min each on 8 vCPUs, summing to 56 min.", "r²SCAN+SOC single point with band energies, 18 runs (20 atoms, 48 k-points): from 77 s to 6.6 min (both of those: bands at 53 k-points) on 16 vCPUs (Intel Xeon), summing to 46 min.", "BoltzTraP2, band interpolation and Boltzmann transport, 3 runs (20 atoms, 15 bands): from 17 s (586 irreducible k-points) to 25 s (1,162 irreducible k-points) on 4 vCPUs (AMD EPYC), summing to 64 s.", "Together these used 23 vCPU-hours."]}}